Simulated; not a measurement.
{"property": "capture of carriers at a defect's level", "host": "α-Al₂O₃", "formula": "Al2O3", "space_group": "R-3c", "defect": "an interstitial O next to an interstitial O", "symbol": "O_i–O_i", "level": "(-1/-2)", "series": ["Capture at the levels of O_i–O_i in α-Al₂O₃", "Capture at the (-1/-2) level of O_i in α-Al₂O₃, alone and with a neighbouring defect"], "method": "Every value is calculated by DFT, and not measured, in our plane-wave PAW DFT code. Each is under its method's name: the screened hybrid HSE06; DD-r²SCAN, which is r²SCAN with a share of 1/ε∞ = 0.322 of unscreened exact exchange; the middle-range hybrid HISS; or plain r²SCAN, whose gap is too narrow. The cell has 190 sites, on r²SCAN's lattice, with one mean-value k-point and smooth cutoffs centred on 510 eV (HSE06 and HISS) and 540 eV (DD-r²SCAN and r²SCAN). Each charge's start came from a search of many sites, shapes and spins in r²SCAN and HSE06, on an earlier build. HSE06 relaxed those starts. To find two states that a downhill path joins, one charge's structure is then given the other charge and relaxed. Each method relaxed both states at those spins, and followed each along the line through the minima, with closed shells kept unpolarised. Lower electronic states were searched for at both minima's structures, and not at the other points. The points take a looser SCF tolerance than the default, which moved a test's energy by under 0.2 meV. Where the carrier leaves its orbital on the defect, the difference of the two curves is extended as a straight line. Levels have Kumagai and Oba's correction (Phys. Rev. B 89, 195205), and count from that method's own band edges. The ions beyond the cell are added, as a second vibration that a point charge displaces, to the relaxation energies, Huang–Rhys factors, light, barriers and cross-sections. Cross-sections follow Alkauskas, Yan and Van de Walle (Phys. Rev. B 90, 075202), on each method's anharmonic curves. All take HSE06's electron–phonon coupling with the bands within 26 meV of the edge, uncorrected for the cell's charge, and a point charge's Sommerfeld factor at HSE06's harmonic mean mass. That analysis is by our own code. There is no spin–orbit coupling, dispersion term, vibrational entropy or narrowing of the gap by vibrations.", "lab_check": {"result": "This kind missed most of the marks that were set before it was compared with measurements. Only its levels passed. The figures are HSE06's, mostly for Si, Ge and GaN, and no gate oxide or silicon nitride was checked.", "levels": "Passed in HSE06 and DD-r²SCAN, and missed in the other two. 55 of 57 were found, and missed by 0.13 eV on average (10% of the gap), and by up to 0.67. DD-r²SCAN's missed by 0.13, HISS's by 0.18 and r²SCAN's by 0.28. Differences within a host missed by 0.14 eV, which is 90% of their mean size, though those over 0.2 eV had the right sign in 93% of pairs. The only three in oxides (Ga₂O₃ and ZnO) were all about 0.4 eV too shallow (34 to 71% of their depth). HSE06's gaps of GaN and AlN are 8% too narrow, and the other hybrids' 5 to 16% too wide. Oxides' gaps may be further off.", "relaxation_energies": "Missed. 20 were too large by 0.17 eV on average (53% of the measured mean), as an offset and not a factor, and the other hybrids' were larger still. In GaN about 0.07 eV of that comes from how the measured ones are defined. Changes within a host were good to 28%, and those over 0.1 eV had the right sign in 96% of pairs. Ten phonon energies were 37% too low, largely as they leave out the ions beyond the cell.", "light": "Missed. All 16 energies were too low, by 0.45 eV on average (17%; DD-r²SCAN's missed by 12% and HISS's by 11%) and by up to 1.3 in ZnO, though changes over 0.2 eV within a host all had the right sign. Ten widths in GaN were within 11% on average, but their order was unreliable.", "cross_sections": "Missed badly. 30 of 44 got a value. The 16 that release under three times their relaxation energy were off by a median factor of 10, and by up to 10⁵. The other 14 were off by a median factor of about 6,000, and by up to 10¹⁰ or more, nearly all too low, as were all 7 at attractive centres.", "barriers": "Missed. The cross-sections' own had a value for only 11, which missed by 0.02 eV on average, or as much as their size. Of the 16 classical barriers on the curves, 8 were under 0.1 eV, and the rest were 0.12 to 2.3 eV. So a high barrier or a small cross-section here doesn't show that the real capture is slow."}, "known_error": "A random sample, of 69 levels of 25 defects, was repeated in HSE06 in a cell about twice as large, at one k-point. In gaps over 2 eV the levels moved by 0.3% of the gap on average, the relaxation energies by 1.5% of their mean and the barriers by 5% of theirs. In narrower gaps those were 1.3%, 7% and 27%, the last mostly in a few cases. Cross-sections typically moved under twofold, but at worst by over 10⁵ (in Ge). By the later, fuller set of those repeats, about one in nine distances between the minima, and one in seven Huang–Rhys factors, moved by 10% or more. Searching 26 crossings in all coordinates changed their barriers by about 20% of their mean, and lowered 5 by over 0.1 eV. In a small cell, VASP's HSE06 repeated 172 sums of the two relaxation energies to 0.3% of their mean in the wider gaps, and to 0.5% in the narrower. In one more it ended in another electronic state, and was 55% higher. A barrier that rests on an extended curve is rough. Searching 61 defects again, with three times the random moves, found a lower state at 7 of their 183 stable charges (4%).", "definitions": "Q is the mass-weighted distance along the straight line from the higher charge's minimum (x = 0) to the lower's (x = 1). A charge's relaxation energy is its energy at the other's structure above its own minimum. Its phonon energy is from the cell's curvature along Q about that minimum, and its Huang–Rhys factor counts the phonons in its relaxation. A barrier on the curves is the least classical energy at which the two states meet, with the carrier at its band's edge. Tunnelling or a crossing off the line can make a real activation energy far lower, and a repulsive centre's field adds to it. Marcus's is (released − λ)²/4λ, for the mean relaxation energy λ, where the two are within twofold. A capture is inverted if it releases more than the final charge's relaxation energy. Light's energies are vertical ones, between the level and that band's edge. They're given where they lie in the gap and both charges keep the carrier on the defect, and don't show that it glows. A width is at half height, for a Gaussian. It takes one vibration along the line for all those in the cell, and so is narrower than they would give wherever soft and stiff ones both take part. A cross-section is for direct capture by many phonons alone, into one final structure, and is the coefficient over √(3kT/m), with the density-of-states mass. It leaves out capture through excited or hydrogen-like states, other vibrations, Auger capture and light, so a real one can be far larger. The carrier is taken to be in its band, though many oxides trap holes by themselves. A host's atom between the sites, with an empty site beside it, has sometimes just swung aside by about 1 Å, with its bonds whole. A small v is a vacancy.", "notes_with_values_in_HSE06_unless_they_name_another_method": ["Some of these results are doubtful; see the notes after them."], "band_gap_eV": {"HSE06": 8.11, "DD-r²SCAN": 10.15, "HISS": 9.45, "r²SCAN": 7.15}, "level_above_valence_band_eV": {"HSE06": 3.48, "DD-r²SCAN": 4.47, "HISS": 3.93, "r²SCAN": 2.82}, "distance_between_the_minima_u½Å": {"HSE06": 3.21, "DD-r²SCAN": 3.51, "HISS": 3.43, "r²SCAN": 3.09}, "longest_move_of_an_atom_Å": {"HSE06": 0.3, "DD-r²SCAN": 0.35, "HISS": 0.33, "r²SCAN": 0.29}, "part_of_each_relaxation_energy_from_ions_beyond_the_cell_eV": 0.39, "states": [{"charge": -1, "net_spin_μB": 1, "structure_in_HSE06": "One O lies between the sites, with 4 Al at 1.85 to 2.37 Å and 4 O at 1.90 to 2.29 Å. One O lies 0.73 Å from a 4-fold site of O, with 1 O at 1.39 Å and 3 Al at 1.81 to 2.24 Å. Those two atoms are 2.29 Å apart. Of the host's other atoms, these have drawn apart: Al–O from 1.97 to 2.78 Å, Al–O from 1.97 to 2.58 Å and Al–O from 1.97 to 2.79 Å.", "relaxation_energy_eV": {"HSE06": 2.04, "DD-r²SCAN": 2.28, "HISS": 2.27, "r²SCAN": 1.73}, "phonon_energy_meV": {"HSE06": 46, "DD-r²SCAN": 47, "HISS": 47, "r²SCAN": 43}, "Huang_Rhys_factor": {"HSE06": 40.0, "DD-r²SCAN": 44.0, "HISS": 44.0, "r²SCAN": 34.0}}, {"charge": -2, "net_spin_μB": 0, "structure_in_HSE06": "One O lies between the sites, with 4 Al at 1.83 to 2.08 Å and 3 O at 2.22 to 2.31 Å. One O lies between the sites, with 4 Al at 1.86 to 1.90 Å and 5 O at 2.22 to 2.39 Å. One O lies 0.79 Å from a 4-fold site of O, with 1 O at 1.38 Å and 2 Al at 1.81 Å. A 4-fold site of O is empty, 1.07 Å from the O, 1.28 Å from the O and 1.74 Å from the O. Of the host's other atoms, these have drawn apart: Al–O from 1.97 to 2.59 Å and Al–O from 1.97 to 2.76 Å.", "relaxation_energy_eV": {"HSE06": 2.78, "DD-r²SCAN": 3.07, "HISS": 3.06, "r²SCAN": 2.54}, "phonon_energy_meV": {"HSE06": 48, "DD-r²SCAN": 48, "HISS": 48, "r²SCAN": 47}, "Huang_Rhys_factor": {"HSE06": 54.0, "DD-r²SCAN": 60.0, "HISS": 59.0, "r²SCAN": 49.0}}], "electron_capture": {"reaction": "O_i–O_i(-1) + e⁻ → O_i–O_i(-2)", "centre": "repulsive", "energy_released_eV": {"HSE06": 4.63, "DD-r²SCAN": 5.68, "HISS": 5.51, "r²SCAN": 4.33}, "Marcus's_barrier_eV": {"HSE06": 0.51, "DD-r²SCAN": 0.84, "HISS": 0.76, "r²SCAN": 0.56}, "emitted_light_eV": {"HSE06": 1.85, "DD-r²SCAN": 2.61, "HISS": 2.45, "r²SCAN": 1.79}, "its_width_at_0_K_eV": {"HSE06": 0.9, "DD-r²SCAN": 0.92, "HISS": 0.93, "r²SCAN": 0.87}, "absorbed_light_that_frees_the_carrier_eV": {"HSE06": 6.67, "DD-r²SCAN": 7.97, "HISS": 7.79, "r²SCAN": 6.06}, "doubts_on_the_cross_section": "With the coupling at O_i–O_i(-1) instead, HSE06 gives 4.9e-23 cm².", "direct_multiphonon_cross_section_at_300_K_cm²": {"HSE06": 6.9e-22, "DD-r²SCAN": "under 1e-24", "HISS": 6e-24, "r²SCAN": 6.7e-22}, "in_HSE06": {"coupling_eV_per_u½Å": 0.0041, "coupling_taken_at": "O_i–O_i(-2)", "Sommerfeld_factor_at_300_K": 0.011, "coefficient_at_300_K_cm³_per_s": 1.3e-14, "cross_section_cm²": {"150 K": 5.3e-23, "450 K": 4.4e-21}, "its_activation_energy_near_300_K_eV": 0.11}}, "hole_capture": {"reaction": "O_i–O_i(-2) + h⁺ → O_i–O_i(-1)", "centre": "attractive", "energy_released_eV": {"HSE06": 3.48, "DD-r²SCAN": 4.47, "HISS": 3.93, "r²SCAN": 2.82}, "barrier_rests_on_an_extended_curve_in": "DD-r²SCAN and HISS", "barrier_on_the_curves_eV": {"HSE06": "not found, as the level stops moving", "DD-r²SCAN": "0.3 to 0.6, by where the extension begins", "HISS": "0.1 to 0.3, by where the extension begins", "r²SCAN": "not found, as the level stops moving"}, "Marcus's_barrier_eV": {"HSE06": 0.12, "DD-r²SCAN": 0.3, "HISS": 0.15, "r²SCAN": 0.06}, "emitted_light_eV": {"HSE06": 1.45, "DD-r²SCAN": 2.18, "HISS": 1.66, "r²SCAN": 1.09}, "its_width_at_0_K_eV": {"HSE06": 0.58, "r²SCAN": 0.57}, "absorbed_light_that_frees_the_carrier_eV": {"HSE06": 6.26, "DD-r²SCAN": 7.54, "HISS": 6.99, "r²SCAN": 5.36}, "no_cross_section": "The curves give none."}, "agreement_between_methods": {"the_level_lies": {"in the gap's lower half": "HSE06, DD-r²SCAN, HISS and r²SCAN"}, "the_electron's_capture_is": {"inverted": "HSE06, DD-r²SCAN, HISS and r²SCAN"}, "the_hole's_capture_is": {"inverted": "HSE06, DD-r²SCAN, HISS and r²SCAN"}, "range_of_λ_among_the_hybrids_as_percent_of_its_mean": 10}, "atoms_in_HSE06": {"orbital_that_takes_the_carrier": "By Löwdin's projections at x = 0.5 and one k-point, which can make like atoms differ, it has 38% on O1 (mostly p), 35% on O4 (mostly p) and 11% on O5 (mostly p), and 0% on the half of the atoms that is furthest from the defect.", "bonds_and_near_distances_that_change_most_Å_from_-1_to_-2": ["Al7–O4 2.552 → 2.082", "Al6–O1 2.370 → 1.904", "O1–O4 1.90 → 2.22", "Al7–O11 1.987 → 2.260", "Al6–O10 2.020 → 2.289", "Al7–O12 2.017 → 2.285", "Al4–O9 2.135 → 2.380"], "columns": "atom | place at x = 0, in Å from the defect's middle | move to x = 1, in Å | moments at x = 0 and 1, in μB | Bader charges likewise", "nearest_atoms": ["O1 | -1.01 0.26 -0.46 | -0.01 -0.06 -0.19 | 0.43 0.00 | -1.31 -1.71", "O2 | 1.01 -0.26 0.46 | -0.04 0.06 0.00 | 0.00 0.00 | -0.93 -0.94", "O3 | 2.11 -1.09 0.29 | -0.08 -0.01 0.05 | 0.00 0.00 | -0.88 -0.88", "Al1 | 0.75 0.60 -1.11 | 0.00 -0.03 -0.05 | 0.01 0.00 | 2.58 2.58", "Al2 | 0.91 0.81 1.94 | -0.02 0.03 0.00 | 0.01 0.00 | 2.59 2.58", "Al3 | -1.45 2.05 -0.26 | 0.04 -0.07 0.07 | 0.01 0.00 | 2.59 2.59", "O4 | -0.72 1.15 1.19 | -0.11 0.02 0.15 | 0.41 0.00 | -1.33 -1.70", "Al4 | -1.40 -0.65 1.18 | 0.09 0.05 -0.17 | 0.01 0.00 | 2.60 2.59", "O5 | -2.45 0.75 -2.04 | -0.13 0.07 -0.06 | 0.05 0.00 | -1.68 -1.70", "Al5 | 0.93 -2.28 -0.50 | 0.03 -0.04 -0.04 | 0.00 0.00 | 2.59 2.59", "O6 | 0.28 -0.99 -1.88 | 0.09 -0.06 0.00 | 0.02 0.00 | -1.71 -1.72", "Al6 | -1.49 -0.74 -2.56 | 0.03 0.12 0.25 | 0.01 0.00 | 2.59 2.59", "O7 | 1.66 2.02 0.55 | 0.00 0.02 0.02 | 0.00 0.00 | -1.71 -1.71", "O8 | -2.32 0.50 2.77 | -0.11 -0.05 0.07 | 0.01 0.00 | -1.71 -1.71", "O9 | -2.19 -2.01 2.62 | -0.01 -0.05 0.04 | 0.00 0.00 | -1.72 -1.72", "O10 | -0.75 -2.03 -3.92 | 0.02 -0.02 -0.02 | 0.00 0.00 | -1.72 -1.72", "Al7 | -1.47 2.00 3.48 | 0.07 -0.11 -0.27 | 0.01 0.00 | 2.59 2.59", "O11 | -2.93 2.02 4.82 | -0.02 0.00 0.03 | 0.00 0.00 | -1.73 -1.72", "O12 | -0.74 3.29 4.84 | 0.02 0.03 0.02 | 0.00 0.00 | -1.72 -1.72"]}, "curves_in_HSE06": {"columns": "x | Q in u½Å | the cell's energy in eV above its own minimum, of O_i–O_i(-1) | of O_i–O_i(-2). Brackets mark a point that the curve leaves out, as one charge's electrons are changing their state there or before it, and a dash one that wasn't obtained.", "points": ["-0.89 | -2.85 | 2.626 | (8.760)", "-0.67 | -2.16 | 1.423 | (7.017)", "-0.46 | -1.48 | 0.623 | 5.275", "-0.25 | -0.80 | 0.171 | 3.776", "0.00 | 0.00 | 0.000 | 2.385", "0.25 | 0.80 | 0.149 | 1.343", "0.50 | 1.61 | 0.545 | 0.611", "0.75 | 2.41 | 1.090 | 0.160", "1.00 | 3.21 | 1.641 | 0.000", "1.24 | 3.98 | 2.186 | 0.171", "1.44 | 4.62 | (2.838) | 0.640", "1.62 | 5.21 | (3.752) | 1.450", "1.79 | 5.77 | – | 2.661"]}, "host_crystal": {"primitive_cell_Å": ["-4.7596 0.0000 0.0000", "2.3798 -4.1219 0.0000", "-2.3798 1.3740 4.3321"], "supercell_matrix": [[-2, -3, -1], [0, 2, -1], [3, 0, -1]], "nearest_image_Å": 12.7, "means_over_directions_in_r²SCAN": {"optical_permittivity": 3.1, "static_permittivity": 10.1, "mean_longitudinal_optical_phonon_meV": 108}, "masses_of_one_band_and_valley_in_HSE06": {"electron": {"density_of_states": 0.38, "harmonic_mean": 0.38}, "hole": {"density_of_states": 2.1, "harmonic_mean": 0.9}}}, "notes_on_the_results": {"notes_with_values_in_HSE06_unless_they_name_another_method": ["O_i–O_i(-1) is never the lowest charge (a negative U), by at least 0.57 eV: 0 and -2 are equal at 4.05 eV from the valence band's edge.", "When the lowest O_i–O_i(-2) was given a hole, it relaxed to a state 0.10 eV above the lowest O_i–O_i(-1).", "In HSE06 and r²SCAN the level stops moving along the line before it reaches the valence band. An excited state, which an extended curve may follow, or other motions could still take it there, so this doesn't show that holes are captured slowly.", "In DD-r²SCAN and HISS the carrier changes its orbital on the defect between the minima. The curves keep to one orbital, so barriers beyond that change are less sure."]}, "run_times": ["HSE06 relaxation and search for lower electronic states in our DFT code, 4 runs (192 atoms): 17 to 31 s each on one H100.", "HSE06 in our DFT code: both charges' relaxations, the points of both curves, and the searches for lower electronic states (192 atoms): 141 s on one H100.", "HSE06 relaxation of the perfect supercell, and band edges in the primitive cell, in our DFT code (190 atoms): 22 s on one H200.", "HSE06 electron–phonon couplings with the band edges in our DFT code (192 atoms): 112 s on one H100.", "DD-r²SCAN in our DFT code: both charges' relaxations, the points of both curves, and the searches for lower electronic states (192 atoms): 215 s on one H100.", "DD-r²SCAN relaxation of the perfect supercell, and band edges in the primitive cell, in our DFT code (190 atoms): 14 s on one H200.", "HISS in our DFT code: both charges' relaxations, the points of both curves, and the searches for lower electronic states (192 atoms): 180 s on one H100.", "HISS relaxation of the perfect supercell, and band edges in the primitive cell, in our DFT code (190 atoms): 28 s on one H200.", "r²SCAN in our DFT code: both charges' relaxations, the points of both curves, and the searches for lower electronic states (192 atoms): 717 s on 32 vCPUs (AMD EPYC 9755).", "r²SCAN relaxation of the perfect supercell, and band edges in the primitive cell, in our DFT code (190 atoms): 12 s on 32 vCPUs (AMD EPYC)."]}